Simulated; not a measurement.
{"formula": "NiC2O4", "space_group": "P2_1/c", "property": "surface energy and band edges", "of": {"face": "(0 1 1)", "termination": "O, with O at 0.13 Å and C at 0.63 Å beneath it as cut"}, "method": {"name": "r²SCAN+U (U = 2.4 eV on Ni) on a slab, with HSE06 for the band edges that are marked so", "program": "dft", "known_error": "Magnets with a gap are untested, and on ten faces of other crystals ionisation energies were on average 0.8 eV too low in r²SCAN and 0.4 eV off in HSE06, and up to 1.7 and 1.1 too low. No slab in those tests had a U."}, "notes": ["The slab was started in the crystal's magnetic order, and no other was tried at the face.", "The band edges are the crystal's own, and leave out the face's states in the gap.", "The moments are sizes, for each element's outermost atoms, however deep those lie. Each is within a sphere whose radius is about 0.4 of its atom's shortest bond, so a change in that bond at the face changes the value by that alone.", "The cut breaks 5.2 Ni–O (2.21 Å) bonds per nm², for the two new faces together.", "With a U, the d or f electrons at a face may have several states, and no other was sought.", "The slab is bare and stoichiometric. A learned potential (PET-OMat) chose its cut and starting positions, from which r²SCAN+U relaxed it, with its middle held. A reconstruction may have been missed.", "The remaining notes are on the crystal's structure and ground state.", "In our tests on oxides of divalent Mn or Ni, the gap in r²SCAN with a U was mostly too narrow, by up to 1.8 eV.", "r²SCAN+U can choose the wrong magnetic order, or give one to a crystal that really has none."], "structure": {"cell": {"a": 5.306, "b": 4.984, "c": 6.007, "beta": 119.98}, "sites": [["Ni", "2a", 0, 0, 0], ["C", "4e", 0.4547, 0.122, 0.91], ["O", "4e", 0.197, 0.2074, 0.8194], ["O", "4e", 0.3572, 0.7195, 0.6331]], "relaxed_in": "r²SCAN+U (U = 2.4 eV on Ni)", "starting_structure": "a calculated one from the Materials Project", "slab": {"atoms": 140, "thickness_A": 18.0, "surface_cell": {"a": 7.81, "b": 10.48, "gamma": 110.8}}}, "values": {"surface_energy_J_per_m2": 0.35, "ionisation_energy_eV": 8.24, "electron_affinity_eV": 4.43, "ionisation_energy_hse06_eV": 9.06, "electron_affinity_hse06_eV": 4.01, "gap_at_face_eV": 2.57, "filled_surface_states_above_valence_top_eV": 0.71, "empty_surface_states_below_conduction_bottom_eV": 0.54, "tensile_surface_stress_averaged_over_directions_N_per_m": 0.3, "outer_atoms_move_out_from_slab_middle_A": {"O": -0.05}, "moment_within_spheres_of_topmost_atoms_μB": {"Ni": 1.69}, "their_moment_within_spheres_in_the_crystal_μB": {"Ni": 1.7}}, "ground_state": {"method": "r²SCAN+U", "program": "dft", "energy_above_hull_meV_per_atom": 88, "magnetic_order": "antiferromagnetic"}, "run_times": {"this_property": ["The learned potential PET-OMat, first guess at the structure, which DFT may not use (28 atoms): 18 s on 4 vCPUs (AMD EPYC).", "The learned potential PET-OMat, screening and relaxations of candidate slabs, 4 runs: from 2.1 min (at most 96 atoms, 1 face) to 16 min (at most 200 atoms, 8 faces) on 16 vCPUs, summing to 26 min.", "r²SCAN+U relaxation in a fixed cell (56 atoms, 8 k-points, spin-polarised, cell with vacuum, 5 steps): 2.4 min on 16 vCPUs (Intel Xeon).", "r²SCAN+U single point, 3 runs (spin-polarised): from 18 s (28 atoms, 50 k-points) to 1.9 min (56 atoms, 10 k-points, cell with vacuum) on 16 vCPUs (Intel Xeon), summing to 2.5 min.", "r²SCAN+U single point (28 atoms, 60 k-points, spin-polarised): 41 s on 4 vCPUs (Intel Xeon Platinum 8175M).", "r²SCAN+U relaxation in a fixed cell, 5 runs (spin-polarised, cell with vacuum): from 64 s (84 atoms, 6 k-points, 5 steps) to 2.3 min (140 atoms, 6 k-points, 4 steps) on 16 vCPUs (AMD EPYC), summing to 8.1 min.", "r²SCAN+U single point, 8 runs (spin-polarised, cell with vacuum): from 25 s (56 atoms, 6 k-points) to 2.4 min (140 atoms, 12 k-points) on 16 vCPUs (AMD EPYC), summing to 8.7 min.", "r²SCAN+U single point with band energies, 4 runs (spin-polarised): from 8 s (28 atoms, 32 k-points, bands at 1 k-point) to 5.2 min (140 atoms, 12 k-points, bands at 17 k-points, cell with vacuum) on 16 vCPUs (AMD EPYC), summing to 11 min.", "r²SCAN+U single point with band energies (28 atoms, 18 k-points, bands at 1 k-point, spin-polarised): 16 s on 4 vCPUs (AMD EPYC).", "HSE06 single point with band energies (28 atoms, 18 k-points, bands at 2 k-points, spin-polarised): 98 s on 16 vCPUs (Intel Xeon).", "HSE06 single point, 3 runs (spin-polarised, cell with vacuum): from 3.2 min (56 atoms, 6 k-points) to 3.4 min (84 atoms, 4 k-points) on 16 vCPUs (AMD EPYC), summing to 10 min.", "Together these used 19 vCPU-hours.", "These runs were for 3 cuts of its faces together."]}}